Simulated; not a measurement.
{"material": "amorphous Zn₅₄In₄₆ oxide", "nominal_atomic_percent": {"In": 20.63, "O": 55.16, "Zn": 24.22}, "how_its_cells_were_made": "The learned potential PET-MAD-S 1.6 cooled 6 melts of about 97 atoms (starting temperature 2900 to 3100 K) at 63 to 610 K/ps, with its pressure corrected to DFT's, to 45% of their starting temperature, and then to 300 K in a few ps. VASP, in r²SCAN+rVV10 without spin, then relaxed each glass's atoms and volume at 0 K. Springs kept the hot anions from pairing. So fast a quench leaves more disorder than a real glass has, and the composition may really crystallise or unmix.", "cell": "Number 2 of 6. One cell's values scatter about the glass's.", "atoms_in_the_cell": {"In": 20, "O": 54, "Zn": 24}, "structure": {"method": "A learned potential's quench, last relaxed in r²SCAN+rVV10 by our DFT code.", "cubic_cell_side_angstrom": 10.777, "positions_angstrom": {"In": [[5.23, 6.92, 3.44], [5.33, 9.58, 10.44], [7.3, 6.99, 0.77], [0.6, 4.39, 4.92], [2.1, 1.18, 3.9], [8.33, 5.69, 6.24], [3.59, 3.22, 10.07], [8.16, 0.11, 9.74], [1.21, 5.32, 0.17], [10.63, 9.56, 3.78], [10.76, 1.54, 6.33], [9.68, 2.14, 1.95], [5.71, 1.34, 1.8], [5.03, 0.23, 5.23], [6.9, 3.51, 10.48], [3.55, 4.19, 2.98], [2.85, 0.39, 8.47], [7.77, 10.0, 2.74], [6.08, 5.96, 8.73], [5.65, 7.91, 6.37]], "O": [[2.02, 5.38, 3.68], [0.99, 1.13, 2.11], [3.84, 2.31, 8.19], [6.71, 6.54, 4.98], [8.48, 8.26, 10.39], [4.18, 4.34, 5.2], [6.66, 8.2, 2.52], [10.08, 3.57, 6.68], [1.78, 2.6, 5.43], [5.52, 2.0, 6.21], [6.4, 0.7, 3.63], [2.43, 6.8, 10.12], [3.71, 2.13, 2.75], [2.28, 1.54, 10.25], [9.82, 1.16, 0.03], [3.55, 10.48, 6.68], [8.77, 9.02, 4.63], [2.87, 4.38, 0.92], [5.39, 5.07, 2.44], [5.55, 7.48, 10.45], [7.04, 10.63, 0.8], [7.64, 5.4, 10.17], [7.61, 3.69, 4.61], [4.37, 6.72, 7.59], [9.65, 9.3, 1.97], [0.62, 3.96, 9.54], [0.43, 9.26, 10.21], [10.53, 3.68, 3.03], [1.48, 8.49, 7.32], [6.42, 9.69, 5.88], [0.78, 0.05, 5.11], [9.09, 9.76, 8.09], [4.96, 4.77, 9.96], [7.57, 2.14, 9.0], [4.28, 10.55, 1.25], [3.67, 7.32, 2.06], [1.63, 9.11, 1.93], [0.75, 0.82, 8.13], [1.53, 5.48, 6.54], [8.17, 6.0, 2.39], [8.66, 1.21, 6.26], [9.83, 6.0, 4.76], [1.12, 8.09, 4.56], [4.01, 7.62, 5.02], [7.61, 2.86, 1.61], [3.42, 10.33, 4.06], [6.23, 10.51, 8.84], [9.88, 6.49, 7.57], [0.23, 6.54, 1.48], [7.25, 7.22, 7.56], [3.38, 9.4, 9.52], [7.01, 4.42, 7.29], [5.27, 2.21, 0.01], [9.15, 0.78, 3.39]], "Zn": [[2.78, 1.02, 1.22], [3.55, 2.88, 6.37], [0.22, 4.88, 7.92], [0.42, 7.17, 6.17], [3.29, 5.98, 5.9], [3.52, 9.25, 2.48], [2.43, 9.23, 5.61], [0.25, 9.61, 8.31], [1.78, 7.18, 2.91], [8.26, 2.86, 7.34], [4.12, 6.21, 0.4], [2.91, 7.71, 8.41], [0.42, 2.01, 9.71], [8.81, 7.8, 8.57], [2.16, 8.61, 0.11], [7.18, 4.35, 2.87], [6.0, 3.88, 5.64], [10.13, 8.02, 0.56], [8.17, 7.34, 3.89], [5.79, 1.47, 8.11], [0.23, 10.48, 0.95], [7.91, 1.8, 4.52], [9.96, 5.48, 2.75], [8.25, 10.02, 6.33]]}}, "density": {"method": "The volume that VASP's r²SCAN+rVV10 gave after the learned potential's quench.", "known_error": "It was 4% from the measured density (root mean square) in 45 oxide glasses and dense films.", "g_per_cm3": 6.27}, "thermal_conductivity": {"method": "Calculated by the harmonic theory of Allen and Feldman, in r²SCAN+rVV10 without spin, by our plane-wave PAW DFT code. That relaxed the cell's atoms again at its volume, to 0.003 eV/Å, and found its force constants by perturbation theory, at 500 eV and Γ. They were interpolated to 4×4×4 wavevectors, with the long-ranged forces of the Born charges. A mode's diffusivity sums its couplings to the others by the heat flux, and we gave that sum's delta function a Gaussian's standard deviation of 0.96 meV, which is four spacings of the lower half of the modes. The modes have Bose–Einstein statistics, and the structure is frozen at every temperature. Anharmonicity, the long free paths of sound waves, any electrons' heat and a film's interfaces are left out.", "known_error": "It usually reads low, and it failed its check on films. For about 55 bulk oxide glasses at room temperature, it gave a median 0.8 of the measured value, and 0.65 to 1.1 for eight in ten. About a quarter of those were measured as diffusivities, which we multiplied by our own heat capacities. For 19 oxide and nitride films the median was 0.8 too, but that range was 0.5 to 1.6, and it predicted the changes between one laboratory's films no better than assuming none. In–Zn and In–Ga–Zn oxides read 0.45 to 0.75, and no oxide of Hf or Zr could be checked. Other temperatures are nearly unchecked, and the cold values can be much lower still, as Si₃N₄'s was at 100 K.", "at_300_k_w_per_m_k": 0.784, "along_x_y_and_z_at_300_k_w_per_m_k": [0.783, 0.756, 0.814], "by_temperature_w_per_m_k": {"100 K": 0.47, "150 K": 0.601, "200 K": 0.688, "250 K": 0.745, "300 K": 0.784, "400 K": 0.83, "500 K": 0.855, "600 K": 0.869}}, "dielectric_response": {"method": "Perturbation theory in r²SCAN+rVV10 by our DFT code, on a shifted 2×2×2 mesh, with the ions' part from the harmonic modes at Γ. One soft mode can dominate that part in a cell.", "known_error": "These weren't themselves checked against measurements. In 356 oxide cells both constants were a median 2% above those of a method in VASP, whose static constant erred by about 25% against measured oxides. That one was 1.6 to 1.8 times too high for five of nine films with much La or Zr, and only 0.4 to 0.6 of the four highest measured constants, those of Nb₂O₅, SrTa₂O₆, LaLuO₃ and a bismuth borate.", "electronic_dielectric_constant": 4.54, "static_dielectric_constant": 13.8, "mean_born_charges_e": {"In": 3.16, "O": -2.12, "Zn": 2.14}}, "notes_on_the_results": {"remarks": ["1 of the 6 melts showed Bragg peaks at first, and ended amorphous only when cooled again, faster."]}, "run_times": ["r²SCAN+rVV10 relaxation, perturbation theory with a field and Allen–Feldman sums in our DFT code (98 atoms): 628 s on 16 vCPUs (AMD EPYC)."]}